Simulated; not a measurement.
{"formula": "SrMnAgP", "space_group": "P4/nmm", "property": "altermagnetism and spin splitting", "method": {"name": "r²SCAN", "program": "dft", "known_error": "Its classing of a given order agreed with a second analysis for all 137 antiferromagnets in our tests, so it is as sure as the calculated order and structure."}, "notes": ["In the calculated order, spins are opposed in all of the Mn–Mn pairs at 2.79 Å and in none at 3.94 Å. The real crystal's pattern can be another.", "The remaining notes are on the crystal's structure and ground state.", "r²SCAN can give a metal moments that are too large, or that the real one lacks, and can choose the wrong order."], "structure": {"origin_choice": 2, "cell": {"a": 3.939, "c": 11.375}, "sites": [["Sr", "2c", 0.25, 0.25, 0.2609], ["Mn", "2a", 0.75, 0.25, 0], ["Ag", "2b", 0.75, 0.25, 0.5], ["P", "2c", 0.25, 0.25, 0.8747]], "relaxed_in": "r²SCAN", "starting_structure": "a calculated one from the Alexandria database"}, "values": {"is_altermagnet": false, "largest_spin_moment_within_a_sphere_μB": 3.56}, "ground_state": {"method": "r²SCAN", "program": "dft", "energy_above_hull_meV_per_atom": 67, "magnetic_order": "antiferromagnetic"}, "notes_on_the_results": {"notes": ["It isn't an altermagnet, since an inversion takes one spin's atoms to the other's, which makes the two spins' bands the same at every k-point. None of the orders that were searched is one."]}}